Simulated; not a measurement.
{"formula": "KSrPS4", "space_group": "Pnma", "property": "lattice thermal conductivity", "of": {"temperature_K": 300}, "method": {"name": "the phonons' Boltzmann equation by relaxation times, with three-phonon and isotope scattering, and wave-like tunnelling between branches, on forces from r²SCAN+rVV10", "program": "The DFT code and phono3py 4.13, with our own scripts for the force constants", "known_error": "In our tests near 300 K, some in PBEsol, crystals that were too anharmonic for this method or had imaginary modes came out at 0.3 to 4 times the measured value."}, "notes": ["An element's sites are numbered in the order in which the structure lists them.", "Wavevectors q are in the reciprocal axes of the conventional cell.", "The remaining notes are on the crystal's structure and ground state.", "The gap in r²SCAN+rVV10 is typically 20 to 30% too narrow, by our tests."], "caution": "Some of these results are doubtful; see the notes after them.", "structure": {"cell": {"a": 16.677, "b": 6.62, "c": 6.549}, "sites": [["K", "4c", 0.2117, 0.25, 0.0235], ["Sr", "4c", 0.4768, 0.25, 0.21], ["P", "4c", 0.4014, 0.25, 0.7214], ["S", "4c", 0.0222, 0.25, 0.8435], ["S", "4c", 0.3305, 0.25, 0.4696], ["S", "8d", 0.1224, 0.5028, 0.3981]], "relaxed_in": "r²SCAN+rVV10", "starting_structure": "a measured one from the Crystallography Open Database"}, "values": {"conductivity_W_per_m_K": null}, "ground_state": {"method": "r²SCAN+rVV10", "program": "dft", "energy_above_hull_meV_per_atom": 0, "magnetic_order": "none"}, "notes_on_the_results": {"notes": ["The conductivity isn't settled, since the fitted force constants give imaginary phonons, among them one of 2i cm⁻¹ at q = (1/4, 0, 0) (in the Brillouin zone of Pnma), moving the atoms mostly along c, with 45% of its kinetic energy on S (23% on S3 and 12% on S2), 31% on Sr, 13% on K and 11% on P, which may be the fit's error or a real instability.", "With the imaginary modes simply left out, phono3py gives 0.65 W/(m K) at 300 K, as a mean over directions, with principal values from 0.36 to 0.98. That is by relaxation times and tunnelling, and without four-phonon scattering. It may be far off, and counts as no value. In our test in DFT, five real crystals with modes of up to 110i cm⁻¹ came out at 0.3 to 1.9 times their measured conductivities.", "In its harmonic spectrum, by frozen waves, a mode at Γ or on the zone's boundary is too soft, beside the calculation's noise, to be sure of its frequency or that it's real."]}, "run_times": {"this_property": ["Drawing of randomly displaced supercells: 2 s on 4 vCPUs (Intel Xeon).", "r²SCAN+rVV10 single point, 54 runs: from 11 s (112 atoms, 2 k-points) to 72 s (140 atoms, 8 k-points) on 16 vCPUs (AMD EPYC), summing to 23 min.", "r²SCAN DFPT permittivity and Born charges with their ground state (28 atoms, 18 k-points, further k-points of its own for the field's response): 74 s on 16 vCPUs (AMD EPYC).", "phono3py, harmonic phonons, after a fit of force constants to given forces (28 atoms, 243 q-points): 2.1 min on 16 vCPUs (AMD EPYC).", "phono3py, phonon Boltzmann transport by relaxation times with three-phonon scattering, after a fit of force constants to given forces (28 atoms, 243 q-points): 6.3 min on 16 vCPUs (AMD EPYC).", "Together these used 8.6 vCPU-hours."]}}